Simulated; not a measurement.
{"formula": "Gd3YO6", "space_group": "R-3", "property": "phonon spectrum", "method": {"name": "harmonic phonons by finite displacements in r²SCAN", "program": "The DFT code for the forces and phonopy 4.13 for the interpolation, with our own scripts for the force constants and sums", "known_error": "In our tests of r²SCAN on magnetic insulators, mostly with a U, the highest optical frequency at Γ, without any longitudinal shift, was typically 1% from the measured one and at worst 35% (17 crystals), and the entropy, which lacks the spins' part, up to 22% too low (4)."}, "notes": ["The force constants are from frozen waves at 4 distinct wavevectors, on a superlattice that is at least 13 Å across.", "The LO–TO splitting is from Born charges and ε∞ found by perturbation theory with PBEsol, on the crystal as relaxed in PBEsol, so the longitudinal modes and the highest frequency are less sure than the rest.", "The sums over the modes are given whether or not the crystal survives to each temperature, and leave out anharmonicity, thermal expansion and the spins' part.", "An instability between the calculated wavevectors could be missed, as could a weak one to a uniform strain.", "The Debye temperature is that of a Debye spectrum with the same mean frequency, and can lie far from the usual one, which rests on the sound waves.", "The dispersion's lines are in the reciprocal axes of the conventional cell, and run from Γ up to the wave that doubles the primitive cell. A point with * is interpolated, which is least sure for the lowest branches, and can make a real mode imaginary. At ζ = 0 the longitudinal modes have their shift for that direction.", "Wavevectors q are in the reciprocal axes of the conventional cell.", "The remaining notes are on the crystal's structure and ground state.", "The gap in r²SCAN is typically 20 to 30% too narrow, by our tests.", "r²SCAN can choose the wrong magnetic order, or give one to a crystal that really has none."], "structure": {"cell": {"a": 9.727, "c": 11.405}, "sites": [["Gd", "18f", 0.0386, 0.2658, 0.2096], ["Y", "3a", 0, 0, 0], ["Y", "3b", 0, 0, 0.5], ["O", "18f", 0.0279, 0.1868, 0.8719], ["O", "18f", 0.0269, 0.2168, 0.4036]], "relaxed_in": "r²SCAN", "starting_structure": "a calculated one from the Materials Project"}, "values": {"has_imaginary_modes": false, "highest_frequency_cm-1": 625, "optical_frequencies_at_gamma_cm-1": [77, 77, 90, 112, 119, 119, 126, 126, 132, 132, 150, 150, 172, 180, 196, 196, 206, 206, 216, 216, 238, 257, 257, 268, 268, 280, 292, 299, 304, 304, 317, 329, 329, 336, 336, 342, 347, 347, 352, 364, 364, 380, 381, 418, 418, 429, 446, 446, 469, 469, 525, 548, 548, 553, 553, 570, 605], "frequencies_at_zone_boundary_cm-1": {"q = (1/2, 0, 1/2)": [57, 61, 67, 75, 101, 106, 109, 113, 121, 125, 128, 129, 132, 136, 145, 147, 170, 172, 196, 207, 216, 222, 225, 232, 249, 253, 271, 282, 285, 292, 294, 309, 312, 314, 318, 319, 331, 339, 348, 352, 358, 368, 374, 376, 400, 405, 417, 428, 443, 448, 463, 469, 517, 525, 546, 550, 566, 567, 594, 615], "q = (0, 1/2, 1)": [77, 86, 86, 88, 92, 92, 102, 104, 112, 115, 127, 137, 143, 148, 150, 159, 162, 178, 182, 190, 201, 221, 226, 236, 242, 261, 268, 271, 282, 288, 294, 297, 301, 305, 314, 326, 336, 336, 343, 352, 358, 372, 379, 395, 406, 409, 423, 431, 437, 441, 456, 479, 509, 533, 541, 543, 558, 578, 597, 621], "q = (0, 0, 3/2)": [78, 78, 83, 83, 94, 107, 111, 111, 117, 123, 127, 127, 137, 137, 156, 156, 162, 175, 200, 209, 209, 211, 216, 216, 252, 260, 260, 267, 267, 288, 288, 294, 295, 295, 295, 325, 326, 326, 345, 345, 371, 378, 388, 407, 407, 409, 409, 449, 449, 453, 460, 460, 494, 534, 552, 552, 559, 559, 604, 625]}, "dispersion_cm-1": {"(ζ, 0, 0)": {"ζ = 0": [0, 0, 0, 77, 77, 90, 112, 119, 119, 126, 126, 132, 132, 150, 150, 172, 180, 196, 196, 206, 206, 216, 220, 238, 257, 268, 268, 268, 280, 292, 299, 304, 317, 329, 329, 331, 336, 342, 347, 347, 352, 354, 364, 380, 381, 418, 418, 429, 432, 446, 469, 469, 525, 528, 548, 553, 553, 570, 582, 605], "ζ = 3/4*": [75, 76, 80, 86, 95, 103, 109, 110, 114, 118, 127, 128, 139, 141, 146, 154, 164, 169, 190, 203, 214, 216, 226, 230, 250, 260, 263, 275, 276, 287, 291, 301, 305, 308, 311, 316, 331, 337, 345, 353, 362, 371, 380, 390, 399, 418, 420, 430, 438, 447, 464, 467, 511, 534, 540, 553, 558, 567, 599, 620], "ζ = 3/2": [77, 86, 86, 88, 92, 92, 102, 104, 112, 115, 127, 137, 143, 148, 150, 159, 162, 178, 182, 190, 201, 221, 226, 236, 242, 261, 268, 271, 282, 288, 294, 297, 301, 305, 314, 326, 336, 336, 343, 352, 358, 372, 379, 395, 406, 409, 423, 431, 437, 441, 456, 479, 509, 533, 541, 543, 558, 578, 597, 621]}, "(ζ, ζ, 0)": {"ζ = 0": [0, 0, 0, 77, 77, 90, 112, 119, 119, 126, 126, 132, 132, 150, 150, 172, 180, 196, 196, 206, 206, 216, 220, 238, 257, 268, 268, 268, 280, 292, 299, 304, 317, 329, 329, 331, 336, 342, 347, 347, 352, 354, 364, 380, 381, 418, 418, 429, 432, 446, 469, 469, 525, 528, 548, 553, 553, 570, 582, 605], "ζ = 1/3*": [61, 66, 82, 92, 93, 96, 102, 111, 115, 124, 125, 126, 131, 143, 148, 161, 169, 173, 189, 203, 208, 221, 228, 230, 247, 255, 260, 278, 286, 290, 294, 301, 302, 314, 320, 326, 334, 337, 341, 351, 357, 371, 377, 387, 403, 413, 418, 430, 432, 447, 461, 476, 514, 530, 536, 547, 560, 575, 595, 618], "ζ = 1/2": [77, 86, 86, 88, 92, 92, 102, 104, 112, 115, 127, 137, 143, 148, 150, 159, 162, 178, 182, 190, 201, 221, 226, 236, 242, 261, 268, 271, 282, 288, 294, 297, 301, 305, 314, 326, 336, 336, 343, 352, 358, 372, 379, 395, 406, 409, 423, 431, 437, 441, 456, 479, 509, 533, 541, 543, 558, 578, 597, 621]}, "(0, 0, ζ)": {"ζ = 0": [0, 0, 0, 77, 77, 90, 112, 119, 119, 126, 126, 132, 132, 150, 150, 173, 180, 196, 196, 206, 206, 216, 216, 239, 257, 257, 268, 268, 280, 294, 304, 304, 306, 329, 329, 336, 336, 342, 347, 347, 352, 358, 364, 364, 380, 418, 418, 423, 446, 446, 469, 469, 504, 548, 548, 553, 553, 570, 589, 605], "ζ = 3/4*": [56, 56, 94, 101, 101, 104, 107, 107, 114, 119, 121, 121, 137, 138, 138, 170, 171, 171, 187, 204, 204, 225, 225, 233, 259, 265, 265, 277, 277, 290, 297, 297, 307, 307, 313, 324, 324, 348, 354, 354, 358, 360, 381, 381, 384, 425, 425, 430, 441, 441, 464, 464, 510, 547, 547, 547, 560, 560, 595, 617], "ζ = 3/2": [78, 78, 83, 83, 94, 107, 111, 111, 117, 123, 127, 127, 137, 137, 156, 156, 162, 175, 200, 209, 209, 211, 216, 216, 252, 260, 260, 267, 267, 288, 288, 294, 295, 295, 295, 325, 326, 326, 345, 345, 371, 378, 388, 407, 407, 409, 409, 449, 449, 453, 460, 460, 494, 534, 552, 552, 559, 559, 604, 625]}}, "density_of_states": {"bin_width_cm-1": 40, "percent_of_modes": [0, 4, 11, 11, 6, 8, 7, 11, 9, 7, 7, 6, 2, 6, 4, 2]}, "mean_frequency_cm-1": 295, "mean_frequency_by_element_cm-1": {"Gd": 143, "Y": 203, "O": 386}, "debye_temperature_of_the_mean_frequency_K": 565, "widest_gap_cm-1": 15, "branch_groups": [{"branches": 52, "range_cm-1": [0, 479], "kinetic_energy_percent": {"O": 54, "Gd": 34, "Y": 11}}, {"branches": 8, "range_cm-1": [494, 625], "kinetic_energy_percent": {"O": 97}}], "zero_point_energy_meV_per_atom": 54.8, "vibrational_free_energy_meV_per_atom": {"50 K": 55, "100 K": 53, "200 K": 42, "298 K": 22, "600 K": -75, "1000 K": -262}, "vibrational_entropy_J_per_K_mol_atoms": {"50 K": 1.6, "100 K": 5.9, "200 K": 15.1, "298 K": 22.7, "600 K": 38.4, "1000 K": 50.7}, "isochoric_heat_capacity_J_per_K_mol_atoms": {"50 K": 3.6, "100 K": 9.3, "200 K": 17.1, "298 K": 20.6, "600 K": 23.7, "1000 K": 24.5}, "isochoric_specific_heat_at_298_K_J_per_g_K": 0.314, "mean_on_site_force_constant_N_per_m": {"Gd": 235, "Y": 258, "O": 153}, "rms_displacement_along_one_axis_at_298_K_Å": {"Gd": 0.065, "Y": 0.066, "O": 0.08}, "rms_displacement_along_one_axis_at_0_K_Å": {"Gd": 0.03, "Y": 0.034, "O": 0.056}, "rms_displacement_by_axis_at_298_K_Å": {"Gd": {"c": 0.068, "perpendicular to c": 0.063}, "Y": {"c": 0.069, "perpendicular to c": 0.065}, "O": {"c": 0.085, "perpendicular to c": 0.078}}}, "ground_state": {"method": "r²SCAN", "program": "dft", "energy_above_hull_meV_per_atom": 15, "magnetic_order": "antiferromagnetic"}, "notes_on_the_results": {"notes": ["The optical frequencies at Γ are without the shift of the longitudinal modes, which takes none above the highest.", "The zone's boundary is listed only where a wave doubles the cell. The softest mode there has 76% of its kinetic energy on Gd, 13% on Y and 11% on O.", "The forces are those of its calculated antiferromagnetic order at 0 K."]}, "run_times": {"this_property": ["r²SCAN single point (20 atoms, 32 k-points, spin-polarised): 32 s on 4 vCPUs (AMD EPYC).", "r²SCAN single point, 95 runs (spin-polarised): from 16 s (20 atoms, 32 k-points) to 78 s (40 atoms, 16 k-points) on 16 vCPUs (AMD EPYC), summing to 68 min.", "PBEsol single point (20 atoms, 32 k-points, spin-polarised): 21 s on 4 vCPUs (AMD EPYC).", "PBEsol single point (20 atoms, 128 k-points, spin-polarised): 12 s on 16 vCPUs (AMD EPYC).", "PBEsol relaxation (20 atoms, 32 k-points, spin-polarised, 5 steps): 10 s on 16 vCPUs (AMD EPYC).", "PBEsol single point with band energies, 2 runs (20 atoms, 128 k-points, spin-polarised): 19 s (bands at 10 k-points) and 38 s (bands at 55 k-points) on 16 vCPUs (AMD EPYC).", "PBEsol DFPT permittivity and Born charges with their ground state (20 atoms, 32 k-points, 144-point k-mesh for the field's response in a reduced basis, spin-polarised): 4.2 min on 16 vCPUs (AMD EPYC).", "phonopy, phonon spectrum and thermal properties from given force constants (20 atoms): 8 s on 4 vCPUs (Intel Xeon).", "phonopy, phonon density of states from given force constants (20 atoms): 2 s on 4 vCPUs (Intel Xeon).", "phonopy, phonon dispersion from given force constants (20 atoms): 2 s on 4 vCPUs (Intel Xeon).", "Together these used 20 vCPU-hours."]}}